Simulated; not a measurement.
{"formula": "LaPdIn4", "space_group": "Cmcm", "property": "optical response and colour of a metal", "method": {"name": "r²SCAN", "program": "dft", "known_error": "In our tests on 21 metals, its reflectance near 633 nm missed the measured one by 4 percentage points in the median, but by 19 to 28 in copper, TiN and AuAl₂, and in an earlier test by 38 in VN."}, "notes": ["The spectrum is that of independent particles, without local fields or spin–orbit coupling. The free electrons' damping isn't calculated, but taken as 0.1 eV. The transitions between bands are smeared by 0.1 eV, and their lifetimes, which would smooth peaks and dips, are left out.", "A reflectance is a flat surface's at normal incidence, and the colour is that of its mirror reflection in daylight. They and ε are means over polarisations. The film is free-standing and has that mean ε, and the sunlight is AM1.5G. The sphere is far smaller than the wavelength, and a value for a range is a mean over photon energy.", "r²SCAN misplaces the f levels of La, so the transitions from or to them are unreliable.", "The lowest plasmon is taken as the first energy at which ε₁ rises through zero with an ε₂ under 2, or under 5 if that zero is sharp. The strongest peak of energy loss can lie far higher. Over 8 eV ε₁ often grazes zero, so the plasmon can be many eV wide, and another zero could have counted. Its energy hasn't been tested against measurement."], "values": {"unscreened_plasma_energy_of_free_electrons_eV": 4.15, "least_unscreened_plasma_energy_over_polarisations_eV": 3.41, "polarisation_of_plasmon_and_onset": "along a", "lowest_plasmon_eV": 11.96, "interband_onset_eV": null, "reflectance_percent": {"450 nm": 58, "550 nm": 62, "633 nm": 65, "650 nm": 65}, "permittivity_at_633_nm": {"ε1": -10, "ε2": 22}, "interband_ε2": {"0.5 eV": 88, "0.75 eV": 53, "1 eV": 41, "1.25 eV": 38, "1.5 eV": 36, "2 eV": 21, "3 eV": 13, "5 eV": 6.3}, "plasmonic_quality_−ε1/ε2_at_633_nm": 0.46, "colour_CIELAB": {"L*": 83, "a*": 1, "b*": 4, "C*": 4}, "sunlight_absorbed_by_an_opaque_piece_percent": 34, "daylight_through_a_10_nm_film_percent": 22, "width_of_hyperbolic_range_eV": 0.0, "absorption_of_a_small_sphere_in_water_um2_per_um3": {"400 to 700 nm": 16, "700 to 1350 nm": 3.9}, "mean_interband_ε2_from_800_to_2500_nm": 48}, "structure": {"cell": {"a": 4.593, "b": 17.072, "c": 7.385}, "sites": [["La", "4c", 0, 0.3809, 0.25], ["Pd", "4c", 0, 0.725, 0.25], ["In", "4a", 0, 0, 0], ["In", "4c", 0, 0.5699, 0.25], ["In", "8f", 0, 0.1844, 0.05]], "relaxed_in": "r²SCAN", "starting_structure": "a calculated one from the Open Quantum Materials Database"}, "ground_state": {"method": "r²SCAN", "program": "dft", "energy_above_hull_meV_per_atom": 0, "magnetic_order": "none"}, "notes_on_the_results": {"notes": ["The free electrons' plasma energy is 4.15 eV (4.8 along a, 3.4 along b and 4.2 along c). The plasmon is given for light polarised along a, where the crystal conducts best. With the transitions between bands, the lowest plasmon lies at 11.96 eV, where that polarisation's ε₁ rises through zero and ε₂, with the free electrons' part, is 0.48.", "For light polarised along a, the ε₂ of the transitions between bands is already over 1 at 0.3 eV, the lowest energy that is looked at, so no onset is given. A clear window, in which it stays under 1 just above the plasmon, is looked for only where the plasmon lies under 5 eV.", "At 633 nm, by axis, ε is −3.9 + 21i along a, −16 + 26i along b and −11 + 19i along c. Depending on the polarisation, it reflects 58% along a, 70% along b and 66% along c, a contrast of 12 points.", "The absorption of a small sphere of it in water has no strong, clear peak between 0.5 and 5 eV, but rises to 86 μm² per μm³ by 5 eV. The sphere's plasmon needs ε₁ near −3.5 and a small ε₂.", "From 0.51 eV to 1.31 eV, ε₁ is negative for one polarisation and positive for another. But to count as hyperbolic it has to be larger in size than ε₂ in both, and no such range is 0.05 eV wide. Within that stretch it comes nearest at 1.04 eV, where ε is −18 + 37i along a, 6.0 + 51i along b and −7.4 + 41i along c."]}, "run_times": {"this_property": ["r²SCAN single point with independent-particle optics (12 atoms, 240 k-points, 115 empty bands): 85 min on 4 vCPUs (AMD EPYC)."]}}